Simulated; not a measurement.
{"formula": "TiVCl6", "space_group": "P-31m", "property": "relaxed structure and formation energy", "method": {"name": "r²SCAN+U+rVV10 (U = 1.4 eV on Ti and 1 eV on V)", "program": "dft", "known_error": "On oxides and halides with a U in our tests, it missed measured formation enthalpies by 0.03 eV per atom and volumes by 2% on average. Its competing phases and elements may have used any of our builds. Put on one zero, their energies agreed within 0.13 meV per atom in nine of ten, but about one magnetic run in fifty ended in another state."}, "notes": ["A learned potential took the relaxation's first steps, and DFT finished it. No distortion of lower symmetry was looked for, except any that an order of spins or orbitals brings, so the crystal may be unstable against one.", "The hull is built from a list of measured and predicted phases of these elements, in the same method. Most of those were relaxed by a learned potential and then loosely by DFT, which in a few left the potential's cell as it was.", "The energies of the metals with a U, and of O₂, F₂ and Cl₂, each have a shift that is fitted to measured formation enthalpies.", "The formation energy is relative to Ti's fitted energy, V's fitted energy and Cl₂'s fitted energy.", "Our list of phases has no other structure of this formula, so none was compared.", "Its gap is called direct or indirect in the zone of the magnetic cell, which is twice as large as the crystal's primitive cell and folds its bands.", "In our tests on five chlorides and bromides, the gap in r²SCAN with a U was up to 1.5 eV too narrow.", "r²SCAN+U+rVV10 can choose the wrong magnetic order, or give one to a crystal that really has none."], "caution": "Some of these results are doubtful; see the notes after them.", "values": {"formation_energy_eV_per_atom": -1.666, "energy_above_hull_meV_per_atom": 32, "band_gap_eV": 0.96, "gap_is_direct": false, "least_direct_gap_eV": 0.99, "density_g_per_cm3": 2.68, "volume_Å3_per_atom": 24.11, "magnetic_order": "antiferromagnetic", "kind_of_order_is_decided_in_this_method": true, "net_moment_μB_per_formula_unit": 0.0, "dimensions_of_bonding": 1, "is_polar": false, "nearest_neighbours_Å": {"Ti–Cl": 2.37, "V–Cl": 2.44}, "neighbours": {"Ti": "6 Cl at 2.37 Å and 2 V at 2.97 Å [TiCl₆ octahedron]", "V": "6 Cl at 2.44 Å and 2 Ti at 2.97 Å [VCl₆ octahedron, angles 84 to 96°]", "Cl": "1 Ti at 2.37 Å and 1 V at 2.44 Å (Ti–Cl–V 76°)"}, "lowest_mixture_of_other_formulas": [{"formula": "TiCl3", "space_group": "P-1", "share_of_atoms": 0.5, "formation_energy_eV_per_atom": -1.898, "structure_is_from": "the Materials Project"}, {"formula": "VCl3", "space_group": "P-1", "share_of_atoms": 0.5, "formation_energy_eV_per_atom": -1.498, "structure_is_from": "the Materials Project"}], "energy_above_that_mixture_meV_per_atom": 32}, "structure": {"cell": {"a": 6.128, "c": 5.93}, "sites": [["Ti", "1a", 0, 0, 0], ["V", "1b", 0, 0, 0.5], ["Cl", "6k", 0.3082, 0, 0.2403]], "relaxed_in": "r²SCAN+U+rVV10 (U = 1.4 eV on Ti and 1 eV on V)", "before_relaxation": {"source": "a calculated one from the Open Quantum Materials Database", "space_group": "P-31m", "cell": {"a": 6.428, "c": 5.834}, "sites": [["Ti", "1a", 0, 0, 0], ["V", "1b", 0, 0, 0.5], ["Cl", "6k", 0.2941, 0, 0.2476]]}}, "notes_on_the_results": {"notes": ["Through its 6 Cl, Ti shares faces with 2 V. Through its 6 Cl, V shares faces with 2 Ti.", "The strongest bonds, judged by their lengths, form chains, and the shortest contact between those is Cl–Cl at 3.68 Å.", "Occupations of the d shells' natural orbitals, out of 1 for each spin, with U = 1.4 eV on Ti and 1 eV on V: Ti, 0.32 × 2, 0.26, 0.15 × 2 in both spins; V, majority 0.99 × 2, 0.73, 0.21 × 2 and minority 0.17 × 2, 0.06, 0.04 × 2.", "The electrons with a U may settle in several states, and this is the lowest that a search found in this cell."]}, "run_times": {"relaxation_and_ground_state": ["The learned potential PET-OMat, first guess at the structure, which DFT may not use (8 atoms): 9 s on 4 vCPUs (AMD EPYC).", "r²SCAN+U+rVV10 single point, 7 runs (8 atoms, spin-polarised): from 16 s (150 k-points, light settings) to 25 s (192 k-points, light settings) on 4 vCPUs (Intel Xeon), summing to 2.5 min.", "r²SCAN+U+rVV10 single point, 4 runs (spin-polarised, light settings): from 13 s (16 atoms, 75 k-points) to 47 s (32 atoms, 48 k-points) on 16 vCPUs (Intel Xeon), summing to 1.8 min.", "r²SCAN+U+rVV10 search for the lowest filling of the orbitals (8 atoms, 12 k-points, spin-polarised, light settings): 61 s on 4 vCPUs (Intel Xeon).", "r²SCAN+U+rVV10 search for the lowest filling of the orbitals (16 atoms, 12 k-points, spin-polarised, light settings): 44 s on 16 vCPUs (Intel Xeon).", "r²SCAN+U+rVV10 relaxation, 8 runs (spin-polarised): from 12 s (8 atoms, 252 k-points, 2 steps) to 9.7 min (32 atoms, 96 k-points, 8 steps) on 16 vCPUs, summing to 15 min.", "r²SCAN+U+rVV10 single point, 2 runs (8 atoms, 5×5×5 k-mesh, light settings): 27 s and 38 s (spin-polarised) on 4 vCPUs (Intel Xeon).", "r²SCAN+U+rVV10 single point, 3 runs (16 atoms, spin-polarised, light settings): from 11 s (18 k-points) to 28 s (90 k-points) on 16 vCPUs, summing to 50 s.", "r²SCAN+U+rVV10 relaxation, 2 runs (16 atoms, spin-polarised): 2.4 min (144 k-points, 2 steps) and 5.5 min (75 k-points, 6 steps) on 16 vCPUs (Intel Xeon).", "r²SCAN+U+rVV10 relaxation, 2 runs (32 atoms, spin-polarised): 8.3 min (48 k-points, 2 steps) and 15 min (24 k-points, 7 steps) on 32 vCPUs (Intel Xeon).", "r²SCAN+U+rVV10 single point with band energies, 3 runs (16 atoms, 144 k-points, spin-polarised): from 24 s (bands at 27 k-points) to 58 s (bands at 68 k-points) on 16 vCPUs (Intel Xeon), summing to 1.9 min.", "Together these used 20 vCPU-hours."]}}